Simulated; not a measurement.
{"formula": "Ti5Sn2As2", "space_group": "Cmce", "property": "Bader charges", "method": {"name": "r²SCAN, with Bader's analysis of the density", "program": "our DFT code", "known_error": "In our tests on over 100 crystals, our DFT code's and VASP's mean charges of an element differed by 0.01 e in the median, and by about 0.3 e at most, in perchlorates, where our DFT code's match a calculation with all the electrons."}, "notes": ["Sites are numbered by element in the order of the structure's list, and are given only where an element's atoms differ by 0.05 e or more.", "A Bader charge is not an oxidation state: in a salt it's usually smaller, and in an alloy it also counts how the atoms share the space.", "Our own script averages the atoms' charges, and gives any maximum of the density on a bond between two like atoms of a non-metal or metalloid to those atoms.", "Electrons between the atoms, as in an electride, count as an atom's unless the density has a maximum there.", "The values leave out spin–orbit coupling.", "The remaining notes are on the crystal's structure and ground state.", "r²SCAN puts grey tin, the reference for Sn, about 0.1 eV per atom too far below white tin, the metal (against the real difference in Mehl et al., arXiv:2010.07168). So a metal's formation energy can be about 0.1 eV too high for each Sn atom, as our fit to measured intermetallics also finds, with a wide scatter. That changes its energy above the hull only where elemental Sn is a competing phase."], "values": {"mean_charges_e": {"Ti": 1.19, "Sn": -1.3, "As": -1.68}, "charges_of_unlike_sites_e": {"Ti1": 1.11, "Ti2": 1.22}, "mean_basin_volumes_Å3": {"Ti": 11.7, "Sn": 30.3, "As": 22.1}}, "structure": {"cell": {"a": 13.438, "b": 7.033, "c": 6.916}, "sites": [["Ti", "4a", 0, 0, 0], ["Ti", "16g", 0.1189, 0.1533, 0.3394], ["Sn", "8d", 0.2101, 0, 0], ["As", "8f", 0, 0.1422, 0.6405]], "relaxed_in": "r²SCAN", "starting_structure": "a calculated one from the Alexandria database"}, "ground_state": {"method": "r²SCAN", "program": "our DFT code", "energy_above_hull_meV_per_atom": 80, "magnetic_order": "none"}, "run_times": {"this_property": ["Our DFT code, r²SCAN single point with Bader charges (18 atoms, 300 k-points): 25 s on 16 vCPUs (Intel Xeon)."]}}